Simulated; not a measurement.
{"formula": "La2Pd4P3", "space_group": "I-4m2", "property": "surface energy and work function", "of": {"face": "(1 0 1)", "terminations": ["half a plane of La, with Pd at 0.53 Å, La at 1.06 Å and P at 1.55 Å beneath it as cut", "half a plane of La, with Pd at 0.71 Å beneath it as cut"]}, "method": {"name": "r²SCAN on a slab", "program": "dft", "known_error": "In our r²SCAN tests, work functions were 0.2 eV too low on average and up to 0.7 (37 faces of 16 crystals), and five elements' mean surface energies within 21% of measurement; compounds' are untested."}, "notes": ["The surface stress is rough: in our test on one face of a metal, it went from 0.8 to 1.9 N/m with the mesh and the thickness.", "The cut leaves half of one plane on each side, and a face that ends in a whole plane can have very different values.", "The cut breaks 18.0 La–Pd (3.24 to 3.38 Å), 12.0 La–P (3.14 to 3.16 Å), 7.2 Pd–P (2.34 to 2.53 Å) and 4.8 Pd–Pd (2.96 Å) bonds per nm², for the two new faces together.", "The slab's two sides differ, so its energy and stress are their means, and any pair of numbers is in the order of the terminations.", "The slab is bare and stoichiometric. A learned potential (PET-OMat) chose its cut and starting positions, from which r²SCAN relaxed it, with its middle held. A reconstruction may have been missed, and no other thickness was tried."], "structure": {"cell": {"a": 4.19, "c": 19.388}, "sites": [["La", "4e", 0, 0, 0.1291], ["Pd", "4e", 0, 0, 0.3033], ["Pd", "4f", 0, 0.5, 0.4999], ["P", "2c", 0, 0.5, 0.25], ["P", "4e", 0, 0, 0.4273]], "relaxed_in": "r²SCAN", "starting_structure": "a guess, made by putting other elements into another crystal's structure, and relaxing or resizing it with learned potentials", "slab": {"atoms": 54, "thickness_A": 12.3, "surface_cell": {"a": 8.38, "b": 10.14, "gamma": 101.9}}}, "values": {"mean_surface_energy_J_per_m2": 1.37, "work_function_eV": [2.97, 2.87], "mean_tensile_surface_stress_averaged_over_directions_N_per_m": 0.7, "outer_atoms_move_out_from_slab_middle_A": [{"La": -0.36}, {"La": -0.35}]}, "ground_state": {"method": "r²SCAN", "program": "dft", "energy_above_hull_meV_per_atom": 0, "magnetic_order": "none"}, "notes_on_the_results": {"notes": ["Another cut of this face gives 1.37 J/m², as the mean of its two sides."]}, "run_times": {"this_property": ["The learned potential PET-OMat, first guess at the structure, which DFT may not use (9 atoms): 9 s on 4 vCPUs (AMD EPYC).", "The learned potential PET-OMat, screening and relaxations of candidate slabs, 3 runs (at most 112 atoms): from 36 s (1 face) to 2.6 min (12 faces) on 16 vCPUs, summing to 4.3 min.", "r²SCAN relaxation in a fixed cell, 4 runs (cell with vacuum): from 24 s (18 atoms, 81 k-points, 5 steps) to 4.8 min (45 atoms, 28 k-points, 5 steps) on 16 vCPUs, summing to 9.8 min.", "r²SCAN single point, 6 runs: from 50 s (18 atoms, 169 k-points, cell with vacuum) to 4.6 min (54 atoms, 42 k-points, cell with vacuum) on 16 vCPUs, summing to 12 min.", "r²SCAN single point, 2 runs (9 atoms): 2.4 min (1,183 k-points) and 4.3 min (1,248 k-points) on 4 vCPUs (Intel Xeon).", "Together these used 7.5 vCPU-hours.", "These runs were for 4 cuts of its faces together."]}}